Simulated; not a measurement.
{"formula": "La8Zn2Ga", "space_group": "C2/m", "property": "plasma frequency and Fermi velocity", "method": {"name": "r²SCAN", "program": "The DFT code and BoltzTraP2 26.3.1", "known_error": "In our tests on 28 metals, its plasma frequencies missed the measured ones by 13% in the median and were mostly too high, most of all in the magnets Fe and FeSn, at 1.7 and 2.6 times the measured."}, "notes": ["BoltzTraP2 interpolated the bands from 4016 irreducible k-points. The sums over the Fermi surface are at 300 K, without spin–orbit coupling. The plasma frequency is Drude's, unscreened. All electrons are taken to have one mean free path λ, which isn't calculated. Correlations that make electrons heavier are left out."], "structure": {"cell": {"a": 18.898, "b": 5.16, "c": 7.539, "beta": 112.51}, "sites": [["La", "4i", 0.086, 0, 0.4618], ["La", "4i", 0.1718, 0, 0.9916], ["La", "4i", 0.3045, 0, 0.6808], ["La", "4i", 0.481, 0, 0.2292], ["Zn", "4i", 0.3285, 0, 0.3034], ["Ga", "2a", 0, 0, 0]], "relaxed_in": "r²SCAN", "starting_structure": "a calculated one from the Alexandria database"}, "values": {"plasma_frequency_eV": 2.35, "rms_fermi_velocity_1e5_m_per_s": 2.62, "resistivity_times_mean_free_path_1e-16_ohm_m2": 25.2, "lowest_plasma_frequency_eV": 2.12, "highest_plasma_frequency_eV": 2.67, "resistivity_times_mean_free_path_along_best_axis_1e-16_ohm_m2": 21.1, "resistivity_times_mean_free_path_along_worst_axis_1e-16_ohm_m2": 28.3}, "ground_state": {"method": "r²SCAN", "program": "dft", "energy_above_hull_meV_per_atom": 28, "magnetic_order": "none"}, "notes_on_the_results": {"notes": ["The plasma frequency is 2.67 eV at 4° from the normal to the bc plane, 2.23 at 4° from c and 2.12 along b, with a root mean square of 2.35. On their own k-mesh, these sums have 0.95 states per eV and atom at the Fermi level.", "The resistivity times λ is 21.1 × 10⁻¹⁶ Ω m² normal to the bc plane, 27.4 along b and 28.3 along c, with a harmonic mean of 25.2."]}, "run_times": {"this_property": ["r²SCAN single point with band energies, 11 runs (11 atoms, 144 k-points): from 16 s (bands at 320 k-points) to 2.1 min (bands at 1,339 k-points) on 16 vCPUs, summing to 8.8 min.", "BoltzTraP2, band interpolation and Boltzmann transport, 4 runs (11 atoms, 9 bands): from 2 s (70 irreducible k-points) to 10 s (1,352 irreducible k-points) on 4 vCPUs (AMD EPYC), summing to 17 s.", "BoltzTraP2, band interpolation and Boltzmann transport (11 atoms, 9 bands, 4,016 irreducible k-points): 35 s on 32 vCPUs (AMD EPYC).", "Together these used 2.7 vCPU-hours."]}}